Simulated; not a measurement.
{"formula": "Cr5Si3", "space_group": "I4/mcm", "property": "relaxed structure and ground state", "method": {"name": "PBEsol", "program": "dft", "in_general": "The crystal is relaxed with density functional theory in a plane-wave PAW code, using PBEsol, a GGA functional, with spin. DFT starts from a learned potential's guess (PET-MAD or PET-OMat) where that lies near the starting structure, and from the starting structure too where the guess goes far. A few collinear magnetic orders are tried wherever a moment survives, and the relaxation keeps the starting symmetry unless such an order lowers it. All this is at 0 K, for perfectly ordered crystals, without zero-point energy, spin–orbit coupling, a Hubbard U or long-range dispersion forces."}, "structure": {"cell": {"a": 8.984, "c": 4.53}, "sites": [["Cr", "4b", 0, 0.5, 0.25], ["Cr", "16k", 0.0758, 0.2284, 0], ["Si", "4a", 0, 0, 0.25], ["Si", "8h", 0.1678, 0.6678, 0]], "relaxed_in": "PBEsol", "starting_structure": "a measured one from the Crystallography Open Database", "before_relaxation": {"space_group": "I4/mcm", "cell": {"a": 9.17, "c": 4.636}, "sites": [["Cr", "4b", 0, 0.5, 0.25], ["Cr", "16k", 0.075, 0.224, 0], ["Si", "4a", 0, 0, 0.25], ["Si", "8h", 0.165, 0.665, 0]]}}, "values": {"volume_Å3_per_atom": 11.43, "density_g_per_cm3": 6.25, "formation_energy_eV_per_atom": -0.365, "band_gap_eV": 0.0, "magnetic_order": "none"}, "measured": ["Measured at an unlisted temperature: a = 9.170 Å and c = 4.636 Å (Dauben et al., Journal of Physical Chemistry 60, 443, 1956; COD 1527284). The relaxed volume is 6.2% smaller. In the measured cell, the relaxed fractional coordinates put every atom within 0.05 Å of its measured place."], "notes_on_the_results": {"notes": ["Relaxed Cr₅Si₃: space group I4/mcm, 16 atoms in the primitive cell, 11.43 Å³ per atom, 6.25 g/cm³", "Neighbours: Cr1 has 10 Cr (2 at 2.27 and 8 at 2.78 Å) and 4 Si at 2.41 Å. Cr2 has 6 Si at 2.37 to 2.59 Å and 9 Cr at 2.49 to 3.06 Å. Si1 has 2 Si at 2.27 Å and 8 Cr at 2.44 Å. Si2 has 10 Cr at 2.37 to 2.59 Å.", "Formation energy: −0.365 eV per atom, from bcc Cr (space group Im-3m) and Si (space group Fd-3m).", "Magnetism: no moments. No lower state came from starting with parallel or opposed spins.", "Band gap (PBEsol): none, so it is a metal. The density of states at the Fermi level, averaged over about 0.1 eV, is 0.85 per eV per atom."]}, "run_times": {"this_calculation": ["PBEsol single point, 25 runs: from 9 s (16 atoms, 160 k-points, light settings) to 87 s (32 atoms, 80 k-points, spin-polarised, light settings) on 4 vCPUs, summing to 15 min.", "PBEsol single point, 2 runs (32 atoms, 80 k-points, spin-polarised, light settings): 13 to 55 s each on 16 vCPUs (Intel Xeon).", "PBEsol relaxation (16 atoms, 192 k-points, 5 steps): 16 s on 4 vCPUs (AMD EPYC).", "PBEsol relaxation, 2 runs (16 atoms, 180 k-points, spin-polarised): 17 s (8 steps) and 21 s (7 steps) on 16 vCPUs (AMD EPYC).", "PBEsol single point with band energies (16 atoms, 320 k-points, bands at 140 k-points): 11 s on 16 vCPUs (AMD EPYC).", "Together these used 93 vCPU-minutes."]}}